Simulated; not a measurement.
{"formula": "BiSe2", "space_group": "C2/m", "property": "dielectric response", "method": {"name": "r²SCAN perturbation theory for the field, and r²SCAN+rVV10 finite displacements for the vibrations, at 0 K", "program": "dft", "known_error": "In our tests of r²SCAN on salts of Pb or Bi, without spin–orbit coupling, the static permittivity was typically 17% from the measured one and up to 68% (12 crystals), and the electronic permittivity was typically 26% too low where it was over 10 (6 crystals)."}, "notes": ["The indices and the reflectance, at normal incidence, hold well below the gap and above the vibrations, and the polarisability is by Clausius and Mossotti's relation. A single permittivity is a mean over directions, and the single index and the reflectance follow from the mean electronic permittivity. The principal indices are listed lowest first, and the birefringence is their spread.", "Tensors have x along a and y in the plane of a and b, and a Born tensor is that of the atom at its site's listed position, with a row for each direction of the field. An element's sites are numbered in the structure's order.", "The listed frequencies are harmonic, at Γ and transverse, with each degenerate set given once. Stability away from Γ wasn't calculated.", "The remaining notes are on the crystal's structure and ground state.", "The ground state's two gaps alone don't show whether spin–orbit coupling has inverted the bands.", "Without spin–orbit coupling, the gap in r²SCAN+rVV10 of a compound of Pb, Bi or Po can be far wider than the real one, as it is in PbTe and Bi₂Te₃.", "With spin–orbit coupling a gap in r²SCAN+rVV10 is usually too narrow, unless the bands are inverted, so it needn't be nearer the real one than the gap without."], "caution": "Some of these results are doubtful; see the notes after them.", "structure": {"cell": {"a": 11.213, "b": 4.103, "c": 8.035, "beta": 107.4}, "sites": [["Bi", "4i", 0.1013, 0, 0.3275], ["Se", "4i", 0.351, 0, 0.3911], ["Se", "4i", 0.3903, 0, 0.9299]], "relaxed_in": "r²SCAN+rVV10", "starting_structure": "a calculated one from the Alexandria database"}, "values": {"static_permittivity": 41.6, "electronic_permittivity": 12.1, "ionic_permittivity": 29.5, "refractive_index": 3.48, "principal_refractive_indices": [3.036, 3.628, 3.731], "birefringence": 0.694, "reflectance_below_the_gap": 0.306, "electronic_polarisability_Å3_per_formula_unit": 16.6, "static_permittivity_tensor": [[14.0, 0, 2.9], [0, 90.4, 0], [2.9, 0, 20.3]], "electronic_permittivity_tensor": [[10.3, 0, 1.8], [0, 13.9, 0], [1.8, 0, 12.1]], "born_charges_e": [{"site": "Bi", "mean": 4.79, "tensor": [[3.37, 0, 0.34], [0, 6.64, 0], [0.08, 0, 4.36]]}, {"site": "Se1", "mean": -2.99, "tensor": [[-3.11, 0, -0.13], [0, -3.47, 0], [-0.71, 0, -2.4]]}, {"site": "Se2", "mean": -1.8, "tensor": [[-0.26, 0, -0.21], [0, -3.17, 0], [0.63, 0, -1.95]]}], "infrared_active_frequencies_cm-1": [60, 66, 112, 126, 134, 176], "permittivity_that_each_adds": [25.5, 0.29, 0.0, 2.42, 0.35, 0.93], "other_optical_frequencies_cm-1": [42, 49, 75, 79, 134, 137, 162, 191, 264], "highest_polar_longitudinal_frequency_cm-1": 199}, "ground_state": {"method": "r²SCAN+rVV10", "program": "dft", "energy_above_hull_meV_per_atom": 37, "magnetic_order": "none"}, "notes_on_the_results": {"notes": ["Light that passes straight through the layers has indices of 3.611 and 3.731, which differ by 0.120. The least direct gap is only 0.83 eV in r²SCAN, whose gaps are usually too narrow, and spin–orbit coupling is left out, so the electronic permittivity and the figures that follow from it may be far off.", "For a field straight across the layers the static permittivity is 12.9. Of the 29.5 that the ions add to the mean permittivity, 25.5 comes from the vibration at 60 cm⁻¹ (kinetic energy 57% Se and 43% Bi) and 2.42 from that at 126 cm⁻¹ (60% Se and 40% Bi). The polar vibrations' mean frequency, weighted by what each adds and taken over inverse squares, is 63 cm⁻¹.", "The lowest optical vibration's kinetic energy is 84% Bi and 16% Se, and the highest one's 100% Se.", "Spin–orbit coupling more than halves the gap in r²SCAN+rVV10, so these values, which leave it out, may be far off.", "The structure's symmetry forbids piezoelectricity.", "The remaining notes are on the crystal's structure and ground state.", "The crystal's relaxation moved far from the starting structure.", "The crystal's relaxation began in space group P-1 with 6 atoms in the primitive cell, and ended within 0.03 Å of the higher symmetry of space group C2/m.", "Another structure of this formula, one from the Materials Project in space group C2/m too but with its atoms arranged differently, lies 22 meV per atom below the crystal."]}, "run_times": {"this_property": ["r²SCAN+rVV10 finite-difference Γ-point phonons with their ground state (6 atoms, 160 k-points): 95 s on 16 vCPUs (AMD EPYC).", "r²SCAN DFPT permittivity and Born charges with their ground state (6 atoms, 160 k-points, 972-point k-mesh for the density and further k-points of its own for the field's response): 92 s on 16 vCPUs (AMD EPYC).", "Together these used 50 vCPU-minutes."]}}